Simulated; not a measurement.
{"material": "amorphous Ba₀.₆Ti₀.₄O₁.₄ on 4H-SiC", "family": "amorphous insulators on GaN and silicon carbide", "design": {"channel": "4H-SiC", "host": "Ba", "guest": "Ti", "share": 0.4, "nitrogen": 0}, "what": "one cell of amorphous Ba₀.₆Ti₀.₄O₁.₄", "formula": "Ba24Ti16O56", "method": "Quenched from the melt with the learned potential PET-MAD, which also gave the vibrations, and relaxed with its cell in r²SCAN (our DFT code). The gap with vibrations is from one snapshot, so its difference from the gap at rest is noisy. A gap is at Γ. It passes over one filled level for every 20 anions, and up to as many empty ones that are spread over fewer than ten atoms. The optical permittivity is from r²SCAN in VASP.", "check_against_measurements": {"summary": "Barriers for holes were compared with 18 photoemission values from three groups, mostly of simple oxides on GaN. A change of insulator within one group's values was 0.63 eV off, against 1.03 eV for predicting no change, but among the metal oxides alone it was hardly better than predicting no change. Barriers for electrons failed the same check (1.6 eV off, no better than no change), and oxynitrides, the interface's own dipole and the other properties are unchecked.", "properties": {"barrier for holes": {"bar": "missed, with an error in a change of 0.63 eV, where 0.5 was allowed and predicting no change gives 1.03", "least_change_taken_as_resolved": "0.65 eV"}}, "failed": {"barrier for electrons": "an error in a change of 1.63 eV, against a bar of 0.50 and 1.60 for predicting no change"}}, "known_limit": "Against 12 measured cases on GaN and SiC, ten of this method's conduction edges were within about 0.8 eV, as often high as low. MgO's was about 3 eV too low, and that of an oxide of Al and Ti 1.5 eV too high. So a change in the barrier for electrons between insulators was no better than predicting none.", "caveats": ["By our own rule, a cell is partly crystallised if its cations' strongest Bragg peak is over half a perfect crystal's. Glassy ones have 0.15 to 0.4 of it, and some lie between.", "The hybrid's gaps of these glasses can miss those of real films by about 2 eV either way. Silica's is 9.9 eV against a measured 8.9 (Afanas'ev and Stesmans, 2000), and MgO's barriers on GaN are 2.3 eV for holes and 0.1 for electrons, against a measured 1.2 and 2.8 (Supardan and colleagues, 2019)."], "quench_ps": 14.1, "partly_crystallised": false, "density_g_cm3": 4.475, "optical_permittivity_zz": 3.419, "gap_ev": {"r2scan": 3.257, "hse06": 4.115, "dielectric_dependent_pbe0": 5.197, "dielectric_dependent_pbe0_with_vibrations": 5.159}, "cations": {"Ba": {"anions_around": 6.042, "median_bond_angstrom": 2.725}, "Ti": {"anions_around": 4.438, "median_bond_angstrom": 1.829}}, "largest_force_left_ev_angstrom": 0.018, "structure_from_learned_potential": {"lattice_angstrom": [[12.419, 0.0, 0.0], [0.0, 12.419, 0.0], [0.0, 0.0, 12.419]], "sites_fractional": [["Ba", 0.5941, 0.0843, 0.9266], ["O", 0.8048, 0.7213, 0.7662], ["O", 0.82, 0.5214, 0.8999], ["Ti", 0.473, 0.6563, 0.3445], ["Ba", 0.9312, 0.1979, 0.479], ["Ba", 0.7879, 0.6712, 0.2538], ["Ti", 0.1441, 0.7461, 0.3267], ["Ba", 0.2999, 0.8873, 0.8527], ["O", 0.5061, 0.8558, 0.5948], ["O", 0.6944, 0.2105, 0.7867], ["O", 0.0163, 0.324, 0.6277], ["Ba", 0.6788, 0.7661, 0.9333], ["O", 0.349, 0.9866, 0.472], ["Ti", 0.3651, 0.8522, 0.5143], ["O", 0.1576, 0.0045, 0.9551], ["Ti", 0.1767, 0.9474, 0.0999], ["Ba", 0.151, 0.2542, 0.0637], ["O", 0.7166, 0.2829, 0.5662], ["Ba", 0.6425, 0.4179, 0.7701], ["Ti", 0.013, 0.0186, 0.9258], ["O", 0.442, 0.0237, 0.7732], ["O", 0.8244, 0.0955, 0.624], ["Ti", 0.975, 0.7973, 0.0123], ["O", 0.1651, 0.6166, 0.2717], ["Ti", 0.6566, 0.9762, 0.1632], ["Ba", 0.3797, 0.9526, 0.2511], ["O", 0.5607, 0.6648, 0.7848], ["O", 0.9649, 0.1326, 0.001], ["Ti", 0.9234, 0.3869, 0.2844], ["Ba", 0.9394, 0.2549, 0.7992], ["Ba", 0.2231, 0.4485, 0.8441], ["O", 0.6618, 0.3835, 0.0014], ["Ti", 0.9379, 0.8435, 0.4599], ["O", 0.055, 0.3576, 0.9205], ["Ba", 0.9596, 0.5096, 0.5302], ["Ba", 0.9176, 0.0305, 0.2201], ["O", 0.3505, 0.5632, 0.6734], ["Ba", 0.4704, 0.4687, 0.0657], ["O", 0.2345, 0.7828, 0.4413], ["O", 0.5863, 0.0769, 0.5988], ["Ba", 0.6531, 0.4119, 0.4214], ["O", 0.9662, 0.9838, 0.4218], ["O", 0.6108, 0.6197, 0.3705], ["O", 0.0123, 0.0572, 0.7879], ["O", 0.923, 0.8927, 0.9089], ["Ti", 0.5429, 0.9647, 0.6905], ["Ba", 0.1734, 0.6734, 0.6285], ["O", 0.652, 0.9379, 0.7791], ["O", 0.7534, 0.8986, 0.2433], ["O", 0.1797, 0.8365, 0.2212], ["O", 0.8316, 0.4681, 0.1377], ["O", 0.0903, 0.7205, 0.9804], ["Ti", 0.4067, 0.4861, 0.5514], ["O", 0.0186, 0.8282, 0.5781], ["Ba", 0.1453, 0.9965, 0.5471], ["Ba", 0.2121, 0.4284, 0.3326], ["O", 0.0214, 0.9155, 0.094], ["O", 0.3361, 0.6785, 0.876], ["O", 0.7969, 0.5233, 0.6651], ["O", 0.8529, 0.2577, 0.285], ["O", 0.4341, 0.6262, 0.211], ["O", 0.0301, 0.3762, 0.1798], ["O", 0.8385, 0.4893, 0.3608], ["O", 0.0084, 0.5896, 0.7378], ["O", 0.178, 0.2049, 0.5088], ["Ba", 0.6394, 0.9358, 0.43], ["O", 0.2492, 0.3011, 0.7014], ["Ba", 0.6571, 0.682, 0.6028], ["Ba", 0.2711, 0.677, 0.087], ["Ba", 0.0159, 0.522, 0.0345], ["O", 0.8736, 0.709, 0.0609], ["Ba", 0.8686, 0.911, 0.7124], ["O", 0.4566, 0.8002, 0.3881], ["O", 0.5656, 0.0257, 0.2648], ["O", 0.3054, 0.8888, 0.0609], ["Ti", 0.4311, 0.603, 0.7967], ["O", 0.6479, 0.604, 0.0661], ["O", 0.7285, 0.0852, 0.0976], ["Ti", 0.7036, 0.1655, 0.6472], ["O", 0.4544, 0.4748, 0.8608], ["O", 0.5834, 0.9174, 0.0527], ["O", 0.4004, 0.3534, 0.4952], ["Ti", 0.7405, 0.5029, 0.0286], ["O", 0.0172, 0.3692, 0.3941], ["O", 0.2843, 0.8512, 0.6376], ["Ba", 0.8208, 0.2606, 0.0748], ["O", 0.3866, 0.5711, 0.4325], ["O", 0.9938, 0.7482, 0.3589], ["Ba", 0.3813, 0.1788, 0.5906], ["O", 0.2669, 0.4393, 0.0502], ["O", 0.547, 0.4946, 0.5865], ["Ti", 0.1585, 0.3255, 0.5912], ["O", 0.1996, 0.0635, 0.1769], ["O", 0.1821, 0.4637, 0.537], ["Ti", 0.8679, 0.5927, 0.7723], ["O", 0.7996, 0.8155, 0.4949]]}, "structure_after_r2scan": {"lattice_angstrom": [[12.462, 0.207, -0.225], [0.207, 11.79, -0.717], [-0.225, -0.717, 12.571]], "sites_fractional": [["Ba", 0.6538, 0.1, 0.9063], ["O", 0.7943, 0.7484, 0.8129], ["O", 0.7891, 0.5234, 0.913], ["Ti", 0.4577, 0.6508, 0.3655], ["Ba", 0.9326, 0.191, 0.4542], ["Ba", 0.7502, 0.6556, 0.269], ["Ti", 0.1242, 0.7619, 0.3162], ["Ba", 0.3711, 0.9168, 0.9004], ["O", 0.4991, 0.8491, 0.5749], ["O", 0.7222, 0.2072, 0.7561], ["O", 0.9978, 0.3353, 0.6255], ["Ba", 0.6575, 0.7436, 0.9692], ["O", 0.3428, 0.9963, 0.5], ["Ti", 0.3483, 0.8469, 0.5174], ["O", 0.1868, 0.0382, 0.9638], ["Ti", 0.1732, 0.9611, 0.0952], ["Ba", 0.1715, 0.261, 0.0629], ["O", 0.7262, 0.2782, 0.5461], ["Ba", 0.6535, 0.4175, 0.754], ["Ti", 0.0594, 0.002, 0.8823], ["O", 0.4624, 0.0555, 0.7675], ["O", 0.8386, 0.0745, 0.5924], ["Ti", 0.0293, 0.7559, 0.938], ["O", 0.1681, 0.6236, 0.2643], ["Ti", 0.6278, 0.9857, 0.1433], ["Ba", 0.3412, 0.0063, 0.2927], ["O", 0.5722, 0.6436, 0.7936], ["O", 0.9299, 0.0732, 0.9149], ["Ti", 0.9161, 0.396, 0.2942], ["Ba", 0.9487, 0.2494, 0.7905], ["Ba", 0.1967, 0.4728, 0.8653], ["O", 0.6891, 0.3268, 0.0027], ["Ti", 0.924, 0.8363, 0.4446], ["O", 0.0429, 0.3573, 0.9464], ["Ba", 0.9416, 0.5367, 0.5472], ["Ba", 0.9082, 0.9034, 0.1709], ["O", 0.3481, 0.5718, 0.7059], ["Ba", 0.4725, 0.4237, 0.0656], ["O", 0.2076, 0.8131, 0.4349], ["O", 0.5852, 0.08, 0.5737], ["Ba", 0.6511, 0.3976, 0.4085], ["O", 0.968, 0.9679, 0.4052], ["O", 0.5981, 0.6388, 0.4004], ["O", 0.0709, 0.0604, 0.7574], ["O", 0.0522, 0.8485, 0.8213], ["Ti", 0.5413, 0.9779, 0.6661], ["Ba", 0.1596, 0.7007, 0.6692], ["O", 0.6591, 0.9346, 0.7339], ["O", 0.6939, 0.857, 0.1872], ["O", 0.1421, 0.851, 0.2117], ["O", 0.8378, 0.4656, 0.1466], ["O", 0.1431, 0.6804, 0.9829], ["Ti", 0.4044, 0.5153, 0.5711], ["O", 0.9945, 0.8022, 0.5658], ["Ba", 0.1317, 0.0052, 0.5651], ["Ba", 0.2015, 0.4359, 0.3597], ["O", 0.0425, 0.9071, 0.0232], ["O", 0.3981, 0.6961, 0.9321], ["O", 0.8046, 0.541, 0.6931], ["O", 0.8413, 0.2691, 0.2879], ["O", 0.4295, 0.5514, 0.2514], ["O", 0.0305, 0.3654, 0.1974], ["O", 0.8215, 0.5014, 0.3756], ["O", 0.0024, 0.6259, 0.8124], ["O", 0.1716, 0.2157, 0.5038], ["Ba", 0.6068, 0.9144, 0.3999], ["O", 0.22, 0.3154, 0.7115], ["Ba", 0.6535, 0.6965, 0.6218], ["Ba", 0.3066, 0.6842, 0.1197], ["Ba", 0.0269, 0.5364, 0.0891], ["O", 0.9158, 0.7215, 0.0139], ["Ba", 0.8705, 0.9131, 0.7169], ["O", 0.423, 0.8006, 0.3503], ["O", 0.5431, 0.0449, 0.2525], ["O", 0.3093, 0.9057, 0.0942], ["Ti", 0.4447, 0.5944, 0.8257], ["O", 0.638, 0.567, 0.0838], ["O", 0.7419, 0.0629, 0.1063], ["Ti", 0.7177, 0.1554, 0.6156], ["O", 0.4709, 0.4554, 0.8672], ["O", 0.5585, 0.9506, 0.0124], ["O", 0.367, 0.3824, 0.5012], ["Ti", 0.7409, 0.4676, 0.0352], ["O", 0.0081, 0.3853, 0.4062], ["O", 0.2869, 0.8541, 0.6428], ["Ba", 0.8742, 0.2227, 0.0827], ["O", 0.3753, 0.6332, 0.4856], ["O", 0.971, 0.74, 0.3235], ["Ba", 0.3698, 0.2031, 0.611], ["O", 0.275, 0.4389, 0.0472], ["O", 0.5471, 0.4974, 0.5849], ["Ti", 0.1377, 0.3424, 0.5957], ["O", 0.1712, 0.0858, 0.1864], ["O", 0.1518, 0.4923, 0.5633], ["Ti", 0.8566, 0.6121, 0.8178], ["O", 0.783, 0.8133, 0.4564]]}, "run_times": ["r²SCAN and HSE06 on the channel's crystal in our DFT code (8 atoms): 8 s on 16 vCPUs (Intel Xeon).", "melt, quench and vibrations of the glass with PET-MAD, 6 runs (96 atoms): 1,860 to 1,978 s each on 4 vCPUs (AMD EPYC).", "r²SCAN relaxation of the glass in our DFT code, 6 runs (96 atoms): 281 to 970 s each on 16 vCPUs (AMD EPYC, Intel Xeon).", "levels of the glass in our DFT code, once with HSE06 and twice with dielectric-dependent PBE0, 6 runs (96 atoms): 340 to 769 s each on 16 vCPUs (AMD EPYC, Intel Xeon).", "melt and quench of the insulator on the channel with PET-MAD, 10 runs (269 atoms): 822 to 2,001 s each on 16 vCPUs (AMD EPYC, Intel Xeon).", "r²SCAN relaxation of the stack in our DFT code, 10 runs (365 atoms): 262 to 728 s each on 16 vCPUs (AMD EPYC, Intel Xeon)."]}